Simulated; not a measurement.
{"formula": "Cs2AgSbCl6", "space_group": "Fm-3m", "property": "Seebeck coefficient against doping and temperature", "of": {"carriers": "electrons"}, "method": {"name": "Boltzmann equation at a constant relaxation time, on HSE06's bands with spin–orbit coupling, as our own script fitted them to its levels and r²SCAN's", "program": "The DFT code and BoltzTraP2 26.3.1", "known_error": "In our only tests with gaps over 1 eV in r²SCAN, on three oxides and TiCoSb, whose gaps reach 2.2 eV, it fell short of all 14 measured coefficients, typically by a third."}, "notes": ["BoltzTraP2 interpolated the bands from 119 k-points that symmetry leaves distinct, and misses further points near the edges by about 1 meV.", "Each mass is that of one parabolic band with as many electrons and the same conductivity or Seebeck coefficient.", "While one sign of carrier conducts, the coefficient depends on how the relaxation time changes with energy, and not on its length. The second set of values has scattering in proportion to the density of states, which in doped crystals missed measurements by more, nearly always falling short, and sometimes had the wrong sign.", "The highest power factor is sought among the dopings of 10¹⁷ to 10²¹ per cm³ that give the coefficient the carriers' own sign, and leave the Fermi level within 0.5 eV of the gap.", "Doping only moves the Fermi level in the static crystal's bands, which is crude at 10²¹ per cm³. Phonon drag and polarons are left out, and whether the crystal can be so doped or so heated isn't calculated.", "The remaining notes are on the crystal's structure and ground state.", "r²SCAN+rVV10 puts Cu's and Ag's filled d levels too high, so such a compound's gap is typically 1 to 2 eV too narrow, and can close."], "structure": {"cell": {"a": 10.616}, "sites": [["Cs", "8c", 0.25, 0.25, 0.25], ["Ag", "4a", 0, 0, 0], ["Sb", "4b", 0.5, 0.5, 0.5], ["Cl", "24e", 0.2512, 0, 0]], "relaxed_in": "r²SCAN+rVV10", "starting_structure": "a measured one from the Crystallography Open Database"}, "values": {"net_doping_per_cm3": [1e+18, 1e+19, 1e+20, 1e+21], "seebeck_coefficient_microvolt_per_K": {"300 K": [-487, -291, -118, -29], "600 K": [-577, -379, -191, -54], "900 K": [-628, -430, -237, -74]}, "seebeck_coefficient_with_scattering_by_density_of_states_microvolt_per_K": {"300 K": [-436, -244, -84, -10], "600 K": [-526, -330, -146, -18], "900 K": [-576, -378, -187, -29]}, "conductivity_over_relaxation_time_1e18_per_ohm_m_s": {"300 K": [0.074, 0.74, 7.2, 61], "600 K": [0.071, 0.71, 7.0, 58], "900 K": [0.068, 0.67, 6.6, 54]}, "fermi_level_above_the_conduction_band_bottom_eV": {"300 K": [-0.08, -0.02, 0.07, 0.35], "600 K": [-0.22, -0.1, 0.04, 0.34], "900 K": [-0.38, -0.2, 0.0, 0.32]}, "conductivity_mass_in_electron_masses": {"300 K": [0.38, 0.38, 0.39, 0.47], "600 K": [0.4, 0.4, 0.4, 0.48], "900 K": [0.42, 0.42, 0.43, 0.52]}, "seebeck_mass_in_electron_masses": {"300 K": [0.95, 0.95, 0.95, 0.96], "600 K": [0.95, 0.95, 0.96, 0.91], "900 K": [0.95, 0.95, 0.95, 0.85]}, "highest_power_factor_over_relaxation_time_1e10_W_per_m_K2_s": {"300 K": 10, "600 K": 27, "900 K": 45}, "doping_at_that_power_factor_per_cm3": {"300 K": 8e+19, "600 K": 2e+20, "900 K": 3e+20}, "seebeck_coefficient_at_that_power_factor_microvolt_per_K": {"300 K": -133, "600 K": -139, "900 K": -152}, "gap_of_these_bands_eV": 2.09}, "ground_state": {"method": "r²SCAN+rVV10", "program": "dft", "energy_above_hull_meV_per_atom": 0, "magnetic_order": "none"}, "notes_on_the_results": {"notes": ["The bands are r²SCAN's, corrected by a fit to HSE06's own levels at 36 k-points. Near the edges the fit misses a point that is left out of it by about 1 meV, on average.", "The bands have a gap of 2.09 eV, against a gap of 1.54 eV in r²SCAN with spin–orbit coupling.", "Within 0.3 eV of their bottom, the conduction bands have minima at L (4 valleys). Valleys with a barrier of under 15 meV between them count as one."]}, "run_times": {"this_property": ["r²SCAN single point, 2 runs (10 atoms): 5 s (3×3×3 k-mesh) and 6 s (5×5×5 k-mesh) on 4 vCPUs (AMD EPYC).", "r²SCAN single point with band energies, 2 runs (10 atoms, 3×3×3 k-mesh): 8 s (bands at 22 k-points) and 8 s (bands at 14 k-points) on 4 vCPUs (AMD EPYC).", "r²SCAN+SOC single point with band energies, 4 runs (10 atoms, 3×3×3 k-mesh): from 7 s (bands at 10 k-points) to 22 s (bands at 67 k-points) on 16 vCPUs, summing to 59 s.", "r²SCAN+SOC single point with band energies (10 atoms, 3×3×3 k-mesh, bands at 3 k-points): 13 s on 4 vCPUs (Intel Xeon).", "Gaussian-process model of a hybrid's correction to the bands, 3 runs: 1 s each on 4 vCPUs (Intel Xeon), summing to 3 s.", "HSE06+SOC single point with band energies, 2 runs (10 atoms, 16 k-points, light settings): 1.8 min (bands at 15 k-points) and 1.8 min (bands at 18 k-points) on 16 vCPUs (Intel Xeon).", "BoltzTraP2, band interpolation and Boltzmann transport (10 atoms, 4 bands, 119 irreducible k-points): 4 s on 4 vCPUs (Intel Xeon).", "BoltzTraP2, band interpolation and search for valleys (10 atoms, 4 bands, 119 irreducible k-points): 4 s on 4 vCPUs (Intel Xeon).", "Together these used 76 vCPU-minutes."]}}